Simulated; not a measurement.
{"material": "MoN on β-Ga₂O₃(-201)", "family": "contacts to zinc oxide and gallium oxide", "design": {"semiconductor": "beta-Ga2O3", "face": "(-201)", "contact": "MoN"}, "name": "MoN on β-Ga₂O₃(-201)", "semiconductor": "beta-Ga2O3", "semiconductor_face": "(-201)", "contact": "MoN", "contact_structure": "rock salt", "contact_space_group": "Fm-3m", "spin": "none, so any magnetic order is left out", "terminating_element": null, "segregated_element": null, "method": "Periodic cells of alternating semiconductor and contact, each with two interfaces and its own orientation of the contact, which takes the strain. The learned potential PET-MAD chose each cell's endings and arrangement. The DFT code then relaxed all but the semiconductor's middle in r²SCAN (PAW, 480 eV). A barrier joins r²SCAN's Fermi level to the bulk's HSE06 band edges through the electrostatic potential in that middle. It and the interface energy are means of the cell's two interfaces. The interface energy is against the bulk semiconductor and a bulk supercell of the strained contact that is free to distort, at the chemical potentials given, which are in the middle of any range that is left free, and against the pure element for any added atoms. That supercell has the area in which the cell was searched, and is at least 8 Å thick. The interface energy with no reservoir has each cell at the potentials that favour it least, of those that the two crystals allow. A relaxation has settled once its forces are under 0.12 eV/Å and the next step promises under 0.03 eV, or once they are under 0.35 eV/Å and two steps have gained under 0.03 eV.", "check_against_measurements": {"summary": "This method failed its comparison with measurements on such contacts. Against published electron barriers of 28 contacts on ZnO and β-Ga₂O₃, it was 0.57 eV off (root mean square), and 0.28 eV too low on average. The difference between two contacts was 0.75 eV off, which is worse than the 0.25 eV of predicting none, as it makes barriers vary with the metal far more than measured ones do. Compounds and interface energies are unchecked. That comparison came before the search was made to favour stoichiometric faces, and a rerun of most of its cases was still worse than predicting none. The calculated gaps of ZnO and β-Ga₂O₃ are only 2.50 and 4.19 eV, against a measured 3.35 (as quoted in Allen's thesis, University of Canterbury, 2008) and 4.88 (as quoted by Mock et al., Physical Review B 96, 245205, 2017), so hole barriers are probably too low. So these values are this method's, and aren't known to be a real contact's.", "properties": {}}, "notes": ["with one cell, the barrier is that of the arrangement found, and another search could give a different one", "every interface is clean and at 0 K; the search lets the outer 3 to 4 Å of each crystal mix, which for a reactive metal can take up most or all of the contact, as that may be only 11 Å thick", "the search is short and can miss the lowest arrangement, and the barriers have no image lowering or band bending", "the k-mesh is shifted to leave out the zone's centre, so states at a band's very edge aren't sampled; a negative barrier means that the Fermi level lies in the band, and its size is rough", "in choosing the cells, any more or less O than a stoichiometric face has was priced at whichever end of the semiconductor's range of chemical potentials favours it least"], "caution": "Some of these results are doubtful; see the notes after them.", "electron_barrier_eV": 0.11, "hole_barrier_eV": 4.08, "hse06_band_gap_eV": 4.19, "interface_energy_J_per_m2": 1.27, "interface_energy_with_no_reservoir_J_per_m2": 1.39, "values_are": "means over the cells", "cells_without_a_result": 0, "barrier_standard_error_eV": null, "barrier_standard_error_is": null, "chemical_potentials_against_the_elements_eV": {"Ga": -2.61, "O": -1.74, "Mo": -0.08, "N": -0.08}, "cells": [{"contact_face": "(110)", "contact_strains_percent": [4.7, -2.9], "area_angstrom2": 67.2, "formula": "Ga57Mo41N43O86", "electron_barrier_eV": 0.11, "hole_barrier_eV": 4.08, "interface_energy_J_per_m2": 1.27, "rough_electron_barriers_at_the_semiconductors_upper_and_lower_faces_from_the_field_in_its_middle_eV": null, "k_mesh": [4, 4, 1], "largest_force_eV_per_angstrom": 0.168, "relaxation_settled": true, "thickest_mixed_layer_angstrom": 0.0, "contact_atoms": 84, "contact_atoms_over_3.6_angstrom_from_the_semiconductors": 50, "structure_from_the_learned_potential": {"lattice_angstrom": [[-1.519, 7.369, 0.0], [-9.115, 0.0, 0.0], [-4.088, 3.348, 36.163]], "species": ["Mo", "Mo", "Mo", "Mo", "N", "N", "N", "Mo", "N", "N", "Mo", "Mo", "N", "N", "N", "N", "N", "Mo", "Mo", "Mo", "N", "Mo", "Mo", "Mo", "N", "Mo", "N", "N", "N", "O", "O", "O", "O", "O", "Ga", "Ga", "Ga", "Ga", "Ga", "Ga", "O", "O", "O", "O", "O", "O", "O", "O", "O", "Ga", "Ga", "Ga", "Ga", "Ga", "Ga", "O", "O", "O", "O", "O", "O", "O", "O", "O", "Ga", "Ga", "Ga", "Ga", "Ga", "Ga", "O", "O", "O", "O", "O", "O", "O", "O", "O", "Ga", "Ga", "Ga", "Ga", "Ga", "Ga", "O", "O", "O", "O", "O", "O", "O", "O", "O", "Ga", "Ga", "Ga", "Ga", "Ga", "Ga", "O", "O", "O", "O", "O", "O", "O", "O", "O", "Ga", "Ga", "Ga", "Ga", "Ga", "Ga", "O", "O", "O", "O", "O", "O", "O", "O", "O", "Ga", "Ga", "Ga", "Ga", "Ga", "Ga", "O", "O", "O", "O", "O", "O", "O", "O", "O", "Ga", "Ga", "Ga", "Ga", "Ga", "Ga", "O", "O", "O", "O", "O", "O", "O", "O", "O", "Ga", "Ga", "Ga", "Ga", "Ga", "Ga", "O", "O", "O", "O", "O", "O", "O", "O", "O", "Ga", "Ga", "Ga", "Mo", "Mo", "N", "N", "N", "N", "Mo", "N", "N", "Mo", "Mo", "N", "N", "Mo", "N", "Mo", "Mo", "Mo", "Mo", "N", "Mo", "N", "N", "N", "Mo", "Mo", "Mo", "Mo", "Mo", "Mo", "N", "N", "N", "N", "N", "Mo", "Mo", "Mo", "Mo", "Mo", "N", "N", "N", "N", "N", "Mo", "Mo", "Mo", "Mo", "Mo", "N", "N", "N", "N", "N"], "cartesian_positions_angstrom": [[-4.242, 2.886, -15.459], [-8.337, 4.051, -15.593], [-3.045, 5.888, -15.74], [-0.207, 1.522, -15.596], [-2.287, 1.936, -15.651], [-6.326, 3.27, -15.459], [-5.158, 6.208, -15.634], [-7.144, 7.089, -15.331], [-10.095, 5.194, -15.675], [-7.426, 0.531, -15.852], [-1.464, 3.478, -14.215], [-2.804, 0.292, -14.164], [-4.779, 1.203, -14.16], [-3.419, 4.376, -14.162], [-8.574, 2.738, -14.023], [-7.553, 5.49, -14.134], [-2.248, 7.186, -14.322], [-5.556, 4.601, -13.924], [-9.349, 6.582, -13.963], [-6.608, 2.063, -13.585], [-2.242, 1.984, -12.92], [-4.172, 2.761, -12.807], [-0.398, 1.31, -12.839], [-3.086, 5.952, -12.743], [-5.098, 6.319, -12.788], [-7.099, 7.07, -12.731], [-1.088, 5.082, -12.756], [-5.996, 3.459, -12.226], [-7.447, 0.685, -12.198], [-4.653, 1.184, -11.542], [-3.503, 4.298, -11.486], [-1.094, 0.02, -11.386], [-7.592, 5.474, -11.3], [-9.221, 2.576, -11.196], [-9.216, 4.564, -11.217], [-6.364, 4.25, -10.538], [-7.664, 1.347, -10.347], [-1.404, 1.314, -10.059], [-3.122, 3.98, -9.766], [-4.633, 1.243, -9.761], [-7.303, 2.997, -9.44], [-9.302, 5.42, -9.362], [-6.229, 0.508, -9.286], [-1.724, 2.96, -9.194], [-6.041, 5.533, -9.182], [-2.997, 0.612, -9.227], [-8.996, 0.766, -9.104], [-3.051, 5.656, -9.047], [-4.589, 3.008, -9.144], [-7.727, 6.146, -8.616], [-1.471, 6.401, -8.463], [-4.603, 6.361, -8.385], [-7.565, 2.868, -7.56], [-1.503, 2.892, -7.319], [-4.581, 2.94, -7.218], [-9.067, 3.793, -6.999], [-3.027, 3.834, -6.882], [-6.122, 3.822, -6.892], [-7.639, 6.18, -6.735], [-1.491, 6.208, -6.64], [-4.551, 1.204, -6.687], [-1.525, 1.209, -6.638], [-7.589, 1.266, -6.665], [-4.584, 6.203, -6.584], [-6.096, 0.57, -5.637], [-3.041, 0.563, -5.566], [-9.091, 0.584, -5.601], [-6.107, 5.231, -5.562], [-3.029, 5.249, -5.542], [-9.093, 5.227, -5.624], [-6.103, 6.976, -4.607], [-3.033, 6.972, -4.584], [-9.101, 6.979, -4.611], [-7.614, 4.577, -4.589], [-4.562, 4.555, -4.606], [-1.494, 4.544, -4.638], [-6.073, 2.083, -4.418], [-3.04, 2.088, -4.415], [-9.118, 2.08, -4.402], [-7.596, 2.919, -3.778], [-4.557, 2.919, -3.778], [-1.519, 2.919, -3.778], [-6.076, 6.838, -2.711], [-3.038, 6.838, -2.711], [-9.115, 6.838, -2.711], [-6.076, 0.329, -2.136], [-3.038, 0.329, -2.136], [-9.115, 0.329, -2.136], [-6.076, 5.181, -1.928], [-3.038, 5.181, -1.928], [-9.115, 5.181, -1.928], [-7.596, 2.778, -1.917], [-4.557, 2.778, -1.917], [-1.519, 2.778, -1.917], [-7.596, 4.521, -0.912], [-4.557, 4.521, -0.912], [-1.519, 4.521, -0.912], [-6.076, 1.811, -0.887], [-3.038, 1.811, -0.887], [-9.115, 1.811, -0.887], [-6.076, 3.554, 0.118], [-3.038, 3.554, 0.118], [-9.115, 3.554, 0.118], [-7.596, 1.152, 0.129], [-4.557, 1.152, 0.129], [-1.519, 1.152, 0.129], [-7.596, 6.003, 0.337], [-4.557, 6.003, 0.337], [-1.519, 6.003, 0.337], [-9.115, 6.863, 0.912], [-6.076, 6.863, 0.912], [-3.038, 6.863, 0.912], [-6.076, 3.413, 1.979], [-3.038, 3.413, 1.979], [-9.115, 3.413, 1.979], [-7.596, 4.273, 2.554], [-4.557, 4.273, 2.554], [-1.519, 4.273, 2.554], [-6.076, 1.755, 2.762], [-3.038, 1.755, 2.762], [-9.115, 1.755, 2.762], [-9.115, 6.722, 2.774], [-6.076, 6.722, 2.774], [-3.038, 6.722, 2.774], [-7.596, 1.096, 3.778], [-4.557, 1.096, 3.778], [-1.519, 1.096, 3.778], [-7.596, 5.754, 3.804], [-4.557, 5.754, 3.804], [-1.519, 5.754, 3.804], [-6.088, 0.134, 4.822], [-3.036, 0.121, 4.834], [-9.115, 0.14, 4.832], [-9.117, 5.1, 4.834], [-6.074, 5.113, 4.867], [-3.04, 5.118, 4.856], [-7.584, 2.551, 5.065], [-4.544, 2.549, 5.058], [-1.51, 2.556, 5.072], [-9.098, 3.443, 5.596], [-6.063, 3.43, 5.578], [-3.03, 3.444, 5.576], [-7.651, 7.378, 6.659], [-4.562, 7.324, 6.673], [-0.03, 0.029, 6.675], [-4.58, 0.803, 7.275], [-1.56, 0.847, 7.328], [-7.619, 0.848, 7.354], [-7.713, 5.696, 7.391], [-4.582, 5.689, 7.568], [-9.073, 3.262, 7.462], [-6.033, 3.293, 7.462], [-3.082, 3.313, 7.453], [-1.532, 5.763, 7.487], [-6.21, 5.134, 8.363], [-4.587, 2.345, 8.384], [-1.504, 2.413, 8.475], [-9.154, 5.048, 8.525], [-2.981, 4.99, 8.52], [-7.634, 2.338, 8.542], [-7.421, 4.059, 9.457], [-1.434, 4.087, 9.436], [-6.234, 6.619, 9.658], [-3.078, 1.742, 9.523], [-9.196, 1.675, 9.631], [-4.481, 3.862, 9.737], [-3.122, 6.426, 9.763], [-6.084, 1.697, 9.744], [-9.087, 6.47, 9.896], [-3.116, -0.044, 10.178], [-1.576, 7.293, 10.27], [-7.652, 7.352, 10.678], [-6.147, 3.531, 11.046], [-3.692, 2.776, 11.383], [-6.196, 5.236, 11.851], [-7.715, 2.601, 11.858], [-3.342, 0.796, 11.878], [-2.525, 4.03, 11.894], [-0.6, 3.132, 11.959], [-1.764, 7.202, 12.126], [-5.094, 2.915, 12.912], [-1.782, 0.8, 13.143], [-8.229, 1.142, 13.175], [-3.871, 6.057, 13.262], [-6.286, 0.124, 12.73], [-7.056, 4.027, 13.322], [-9.028, 4.681, 13.19], [-5.814, 6.666, 13.153], [-1.962, 5.406, 13.212], [-0.545, 3.073, 14.473], [-5.614, 1.375, 14.396], [-3.586, 0.884, 14.591], [-4.486, 4.688, 14.645], [-2.509, 3.803, 14.698], [-1.228, 6.911, 14.652], [-7.502, 2.608, 14.79], [-8.208, 6.241, 14.497], [-6.775, 4.187, 16.028], [-2.028, 5.425, 15.832], [-5.872, 6.813, 15.908], [-8.247, 1.034, 15.825], [-3.038, 2.301, 16.103], [-3.865, 6.191, 16.086], [-6.304, 0.194, 16.212], [-0.951, 1.868, 16.24], [-5.125, 2.919, 16.046], [-8.921, 4.71, 16.023], [-8.492, 5.972, 17.656], [-1.774, 0.473, 17.573], [-5.808, 1.736, 17.789], [-0.314, 3.402, 17.659], [-4.329, 4.532, 17.294], [-3.82, 0.826, 17.553], [-7.763, 2.206, 17.708], [-2.298, 4.013, 17.446], [-6.304, 5.437, 17.681], [-1.295, 6.901, 17.405], [-8.154, 0.586, 19.099], [-2.914, 2.449, 18.77], [-6.951, 3.683, 19.153], [-1.579, 5.447, 18.949], [-5.573, 6.795, 19.271], [-4.881, 3.272, 18.982], [-8.785, 4.647, 19.313], [-3.648, 6.03, 18.854], [-6.07, 0.107, 19.126], [-0.964, 1.618, 19.163]]}, "structure_relaxed_in_r2scan": {"lattice_angstrom": [[-1.519, 7.369, 0.0], [-9.115, 0.0, 0.0], [-4.098, 3.454, 36.121]], "species": ["Mo", "Mo", "Mo", "Mo", "N", "N", "N", "Mo", "N", "N", "Mo", "Mo", "N", "N", "N", "N", "N", "Mo", "Mo", "Mo", "N", "Mo", "Mo", "Mo", "N", "Mo", "N", "N", "N", "O", "O", "O", "O", "O", "Ga", "Ga", "Ga", "Ga", "Ga", "Ga", "O", "O", "O", "O", "O", "O", "O", "O", "O", "Ga", "Ga", "Ga", "Ga", "Ga", "Ga", "O", "O", "O", "O", "O", "O", "O", "O", "O", "Ga", "Ga", "Ga", "Ga", "Ga", "Ga", "O", "O", "O", "O", "O", "O", "O", "O", "O", "Ga", "Ga", "Ga", "Ga", "Ga", "Ga", "O", "O", "O", "O", "O", "O", "O", "O", "O", "Ga", "Ga", "Ga", "Ga", "Ga", "Ga", "O", "O", "O", "O", "O", "O", "O", "O", "O", "Ga", "Ga", "Ga", "Ga", "Ga", "Ga", "O", "O", "O", "O", "O", "O", "O", "O", "O", "Ga", "Ga", "Ga", "Ga", "Ga", "Ga", "O", "O", "O", "O", "O", "O", "O", "O", "O", "Ga", "Ga", "Ga", "Ga", "Ga", "Ga", "O", "O", "O", "O", "O", "O", "O", "O", "O", "Ga", "Ga", "Ga", "Ga", "Ga", "Ga", "O", "O", "O", "O", "O", "O", "O", "O", "O", "Ga", "Ga", "Ga", "Mo", "Mo", "N", "N", "N", "N", "Mo", "N", "N", "Mo", "Mo", "N", "N", "Mo", "N", "Mo", "Mo", "Mo", "Mo", "N", "Mo", "N", "N", "N", "Mo", "Mo", "Mo", "Mo", "Mo", "Mo", "N", "N", "N", "N", "N", "Mo", "Mo", "Mo", "Mo", "Mo", "N", "N", "N", "N", "N", "Mo", "Mo", "Mo", "Mo", "Mo", "N", "N", "N", "N", "N"], "cartesian_positions_angstrom": [[-4.365, 2.966, -15.444], [-8.404, 4.306, -15.756], [-3.182, 6.004, -15.778], [-0.349, 1.556, -15.486], [-2.401, 1.985, -15.586], [-6.453, 3.215, -15.412], [-5.251, 6.291, -15.597], [-7.279, 7.249, -15.24], [-10.264, 5.236, -15.558], [-7.567, 0.55, -15.774], [-1.572, 3.498, -14.203], [-2.886, 0.304, -14.074], [-4.871, 1.282, -14.095], [-3.57, 4.401, -14.135], [-8.675, 2.932, -14.113], [-7.658, 5.59, -14.129], [-2.382, 7.237, -14.23], [-5.678, 4.675, -13.94], [-9.477, 6.638, -13.917], [-6.848, 2.104, -13.661], [-2.284, 2.016, -12.892], [-4.274, 2.808, -12.827], [-0.306, 1.401, -12.872], [-3.264, 5.973, -12.709], [-5.23, 6.35, -12.683], [-7.161, 7.123, -12.702], [-1.22, 5.137, -12.709], [-6.135, 3.451, -12.292], [-7.5, 0.654, -12.135], [-4.743, 1.25, -11.496], [-3.745, 4.326, -11.419], [-1.119, 0.036, -11.405], [-7.656, 5.526, -11.255], [-9.209, 2.628, -11.172], [-9.263, 4.587, -11.26], [-6.401, 4.279, -10.607], [-7.665, 1.359, -10.316], [-1.427, 1.333, -10.129], [-3.145, 3.985, -9.787], [-4.649, 1.247, -9.73], [-7.275, 3.005, -9.414], [-9.323, 5.421, -9.288], [-6.235, 0.524, -9.184], [-1.753, 2.958, -9.212], [-6.058, 5.494, -9.153], [-3.003, 0.606, -9.218], [-9.046, 0.802, -9.081], [-3.052, 5.62, -8.985], [-4.551, 2.988, -9.068], [-7.736, 6.134, -8.635], [-1.493, 6.436, -8.467], [-4.62, 6.348, -8.408], [-7.554, 2.878, -7.569], [-1.498, 2.891, -7.366], [-4.566, 2.953, -7.203], [-9.068, 3.769, -6.952], [-3.004, 3.812, -6.81], [-6.118, 3.796, -6.822], [-7.636, 6.168, -6.709], [-1.499, 6.223, -6.617], [-4.551, 1.228, -6.617], [-1.522, 1.236, -6.597], [-7.587, 1.292, -6.62], [-4.584, 6.203, -6.579], [-6.098, 0.565, -5.643], [-3.038, 0.567, -5.578], [-9.088, 0.597, -5.614], [-6.108, 5.242, -5.567], [-3.02, 5.26, -5.546], [-9.096, 5.23, -5.626], [-6.095, 6.975, -4.582], [-3.039, 6.977, -4.568], [-9.103, 6.988, -4.588], [-7.615, 4.584, -4.56], [-4.559, 4.568, -4.579], [-1.49, 4.566, -4.592], [-6.073, 2.062, -4.37], [-3.04, 2.062, -4.36], [-9.116, 2.061, -4.358], [-7.596, 2.919, -3.778], [-4.557, 2.919, -3.778], [-1.519, 2.919, -3.778], [-6.076, 6.838, -2.711], [-3.038, 6.838, -2.711], [-9.115, 6.838, -2.711], [-6.076, 0.329, -2.136], [-3.038, 0.329, -2.136], [-9.115, 0.329, -2.136], [-6.076, 5.181, -1.928], [-3.038, 5.181, -1.928], [-9.115, 5.181, -1.928], [-7.596, 2.778, -1.917], [-4.557, 2.778, -1.917], [-1.519, 2.778, -1.917], [-7.596, 4.521, -0.912], [-4.557, 4.521, -0.912], [-1.519, 4.521, -0.912], [-6.076, 1.811, -0.887], [-3.038, 1.811, -0.887], [-9.115, 1.811, -0.887], [-6.076, 3.554, 0.118], [-3.038, 3.554, 0.118], [-9.115, 3.554, 0.118], [-7.596, 1.152, 0.129], [-4.557, 1.152, 0.129], [-1.519, 1.152, 0.129], [-7.596, 6.003, 0.337], [-4.557, 6.003, 0.337], [-1.519, 6.003, 0.337], [-9.115, 6.863, 0.912], [-6.076, 6.863, 0.912], [-3.038, 6.863, 0.912], [-6.076, 3.413, 1.979], [-3.038, 3.413, 1.979], [-9.115, 3.413, 1.979], [-7.596, 4.273, 2.554], [-4.557, 4.273, 2.554], [-1.519, 4.273, 2.554], [-6.076, 1.755, 2.762], [-3.038, 1.755, 2.762], [-9.115, 1.755, 2.762], [-9.115, 6.722, 2.774], [-6.076, 6.722, 2.774], [-3.038, 6.722, 2.774], [-7.596, 1.096, 3.778], [-4.557, 1.096, 3.778], [-1.519, 1.096, 3.778], [-7.596, 5.754, 3.804], [-4.557, 5.754, 3.804], [-1.519, 5.754, 3.804], [-6.084, 0.13, 4.804], [-3.041, 0.117, 4.815], [-9.113, 0.136, 4.815], [-9.116, 5.086, 4.794], [-6.074, 5.093, 4.818], [-3.041, 5.104, 4.811], [-7.585, 2.576, 5.014], [-4.551, 2.576, 5.007], [-1.509, 2.585, 5.013], [-9.099, 3.442, 5.604], [-6.068, 3.429, 5.596], [-3.031, 3.441, 5.575], [-7.641, 7.359, 6.667], [-4.565, 7.32, 6.684], [-0.013, 0.022, 6.691], [-4.581, 0.822, 7.23], [-1.555, 0.865, 7.244], [-7.598, 0.87, 7.298], [-7.688, 5.685, 7.391], [-4.595, 5.677, 7.53], [-9.076, 3.266, 7.442], [-6.04, 3.28, 7.453], [-3.08, 3.318, 7.422], [-1.516, 5.751, 7.479], [-6.195, 5.124, 8.411], [-4.595, 2.337, 8.386], [-1.495, 2.394, 8.463], [-9.132, 5.031, 8.56], [-2.987, 4.978, 8.516], [-7.631, 2.333, 8.56], [-7.469, 4.073, 9.449], [-1.454, 4.066, 9.425], [-6.206, 6.62, 9.67], [-3.061, 1.712, 9.447], [-9.172, 1.617, 9.511], [-4.513, 3.881, 9.676], [-3.118, 6.44, 9.706], [-6.08, 1.714, 9.706], [-9.07, 6.474, 9.886], [-3.093, -0.038, 10.217], [-1.571, 7.282, 10.272], [-7.641, 7.377, 10.679], [-6.16, 3.578, 11.119], [-3.669, 2.82, 11.299], [-6.19, 5.251, 11.952], [-7.825, 2.715, 11.86], [-3.271, 0.848, 11.878], [-2.624, 4.153, 11.914], [-0.731, 3.251, 11.973], [-1.806, 7.284, 12.108], [-5.077, 2.687, 12.625], [-1.775, 0.914, 13.213], [-8.291, 1.222, 13.182], [-3.898, 6.199, 13.3], [-6.32, 0.238, 12.679], [-7.337, 4.226, 13.314], [-9.158, 4.855, 13.158], [-5.8, 6.774, 13.19], [-2.075, 5.505, 13.256], [-0.661, 3.183, 14.439], [-5.557, 1.48, 14.272], [-3.536, 1.001, 14.607], [-4.375, 4.908, 14.8], [-2.548, 3.874, 14.736], [-1.417, 7.063, 14.698], [-7.605, 2.825, 14.794], [-8.41, 6.554, 14.427], [-6.86, 4.34, 16.048], [-2.091, 5.516, 15.909], [-5.994, 7.015, 15.889], [-8.323, 1.225, 15.795], [-3.111, 2.441, 16.201], [-3.966, 6.373, 16.165], [-6.408, 0.378, 16.123], [-1.033, 2.018, 16.254], [-5.141, 3.163, 15.899], [-8.977, 5.016, 16.005], [-8.589, 6.243, 17.716], [-1.855, 0.584, 17.65], [-5.858, 2.092, 17.644], [-0.25, 3.686, 17.524], [-4.367, 4.728, 17.329], [-3.927, 0.971, 17.599], [-7.864, 2.262, 17.781], [-2.364, 4.037, 17.545], [-6.395, 5.616, 17.673], [-1.403, 7.046, 17.438], [-8.347, 0.754, 19.148], [-3.042, 2.51, 18.822], [-7.05, 3.842, 19.068], [-1.679, 5.573, 18.944], [-5.687, 6.944, 19.292], [-4.98, 3.485, 19.001], [-8.909, 4.763, 19.287], [-3.763, 6.165, 18.909], [-6.237, 0.348, 19.097], [-1.048, 1.956, 19.129]]}}], "notes_on_the_results": {"why_null": "Values of barrier_standard_error_eV, barrier_standard_error_is and rough_electron_barriers_at_the_semiconductors_upper_and_lower_faces_from_the_field_in_its_middle_eV that aren't known to be sound are left out.", "notes": ["at this strain the contact's ideal crystal is unstable, and distorts in the cell as it does in the bulk; the interface energy is rough, since a thin film needn't distort just as that bulk does, and each 0.03 eV an atom between them is worth about 0.3 J/m², or 24% of the interface energy", "at electron barriers under 0.31 eV the Fermi level is inside r²SCAN's own conduction band, whose electrons may hold the barrier up", "the search could add or remove atoms at the chemical potentials given, as if from a reservoir, and the interface energy includes what that gained; had the two crystals been their only source, with pure elements left over, the same cells would give 1.39 J/m², or less if those elements reacted in turn", "the learned potential has this contact's own cell up to 44% from r²SCAN's, so its choice of cells is less sure", "the valence edge is the highest level on the k-mesh, without spin–orbit coupling, so the gap and the hole barrier may be a little over this method's converged values"]}, "run_times": ["structure search with the learned potential PET-MAD (227 atoms): 1,058 s on 16 vCPUs (Intel Xeon).", "r²SCAN relaxation (227 atoms): 793 s on 16 vCPUs (AMD EPYC).", "r²SCAN single point (227 atoms): 992 s on 16 vCPUs (AMD EPYC).", "relaxation of the strained bulk contact with the learned potential PET-MAD (2 atoms): 17 s on 4 vCPUs (Intel Xeon).", "relaxations of a shaken bulk supercell with the learned potential PET-MAD (60 atoms): 77 s on 16 vCPUs (Intel Xeon).", "r²SCAN relaxation of a bulk supercell of the contact in the DFT code (60 atoms): 200 s on 16 vCPUs (Intel Xeon).", "r²SCAN single point of a bulk supercell of the contact in the DFT code, 2 runs (60 atoms): 67 to 74 s each on 16 vCPUs (AMD EPYC, Intel Xeon).", "r²SCAN single points of the bulk references in the DFT code (2 atoms): 3 s on 16 vCPUs (AMD EPYC)."]}